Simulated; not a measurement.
{"property": "capture of carriers at a defect's level", "host": "diamond", "formula": "C", "space_group": "Fd-3m", "defect": "Au on a site of C", "symbol": "Au_C", "level": "(0/-1)", "series": ["Capture at the levels of Au_C in diamond", "Capture at the (0/-1) level of Au_C in diamond, alone and with a neighbouring defect", "Capture at the (0/-1) level of defects on a site of C in diamond", "Capture at the (0/-1) level of Au on a group-IV site, in several hosts"], "method": "Every value is calculated by DFT, and not measured, in our plane-wave PAW DFT code. Each is under its method's name: the screened hybrid HSE06; DD-r²SCAN, which is r²SCAN with a share of 1/ε∞ = 0.173 of unscreened exact exchange; the middle-range hybrid HISS; or plain r²SCAN, whose gap is too narrow. The cell has 216 sites, on r²SCAN's lattice, with a shifted 2×2×2 k-mesh and smooth cutoffs centred on 390 eV (HSE06 and HISS) and 420 eV (DD-r²SCAN and r²SCAN). Each charge's start came from a search of many sites, shapes and spins in r²SCAN and HSE06. HSE06 relaxed those starts. To find two states that a downhill path joins, one charge's structure is then given the other charge and relaxed. Each method relaxed both states at those spins, and followed each along the line through the minima, with closed shells kept unpolarised. Lower electronic states were searched for at both minima's structures, and not at the other points. The points take a looser SCF tolerance than the default, which moved a test's energy by under 0.2 meV. Where the carrier leaves its orbital on the defect, the difference of the two curves is extended as a straight line. Levels have Kumagai and Oba's correction (Phys. Rev. B 89, 195205), and count from that method's own band edges. Cross-sections follow Alkauskas, Yan and Van de Walle (Phys. Rev. B 90, 075202), on each method's anharmonic curves. All take HSE06's electron–phonon coupling with the bands within 26 meV of the edge, uncorrected for the cell's charge, and a point charge's Sommerfeld factor at HSE06's harmonic mean mass. That analysis is by our own code. There is no spin–orbit coupling, dispersion term, vibrational entropy or narrowing of the gap by vibrations.", "lab_check": {"result": "This kind missed most of the marks that were set before it was compared with measurements. Only its levels passed. The figures are HSE06's, mostly for Si, Ge and GaN, and no gate oxide or silicon nitride was checked.", "levels": "Passed in HSE06 and DD-r²SCAN, and missed in the other two. 55 of 57 were found, and missed by 0.13 eV on average (10% of the gap), and by up to 0.67. DD-r²SCAN's missed by 0.13, HISS's by 0.18 and r²SCAN's by 0.28. Differences within a host missed by 0.14 eV, which is 90% of their mean size, though those over 0.2 eV had the right sign in 93% of pairs. The only three in oxides (Ga₂O₃ and ZnO) were all about 0.4 eV too shallow (34 to 71% of their depth). HSE06's gaps of GaN and AlN are 8% too narrow, and the other hybrids' 5 to 16% too wide. Oxides' gaps may be further off.", "relaxation_energies": "Missed. 20 were too large by 0.17 eV on average (53% of the measured mean), as an offset and not a factor, and the other hybrids' were larger still. In GaN about 0.07 eV of that comes from how the measured ones are defined. Changes within a host were good to 28%, and those over 0.1 eV had the right sign in 96% of pairs. Ten phonon energies were 37% too low, largely as they leave out the ions beyond the cell.", "light": "Missed. All 16 energies were too low, by 0.45 eV on average (17%; DD-r²SCAN's missed by 12% and HISS's by 11%) and by up to 1.3 in ZnO, though changes over 0.2 eV within a host all had the right sign. Ten widths in GaN were within 11% on average, but their order was unreliable.", "cross_sections": "Missed badly. 30 of 44 got a value. The 16 that release under three times their relaxation energy were off by a median factor of 10, and by up to 10⁵. The other 14 were off by a median factor of about 6,000, and by up to 10¹⁰ or more, nearly all too low, as were all 7 at attractive centres.", "barriers": "Missed. The cross-sections' own had a value for only 11, which missed by 0.02 eV on average, or as much as their size. Of the 16 classical barriers on the curves, 8 were under 0.1 eV, and the rest were 0.12 to 2.3 eV. So a high barrier or a small cross-section here doesn't show that the real capture is slow."}, "known_error": "A random sample, of 69 levels of 25 defects, was repeated in HSE06 in a cell about twice as large, at one k-point. In gaps over 2 eV the levels moved by 0.3% of the gap on average, the relaxation energies by 1.5% of their mean and the barriers by 5% of theirs. In narrower gaps those were 1.3%, 7% and 27%, the last mostly in a few cases. Cross-sections typically moved under twofold, but at worst by over 10⁵ (in Ge). By the later, fuller set of those repeats, about one in nine distances between the minima, and one in seven Huang–Rhys factors, moved by 10% or more. Searching 26 crossings in all coordinates changed their barriers by about 20% of their mean, and lowered 5 by over 0.1 eV. In a small cell, VASP's HSE06 repeated 172 sums of the two relaxation energies to 0.3% of their mean in the wider gaps, and to 0.5% in the narrower. In one more it ended in another electronic state, and was 55% higher. A barrier that rests on an extended curve is rough. Searching 47 defects again, with three times the random moves, found a state that was over 0.1 eV lower at 5 of their 154 stable charges (3%), all in oxides.", "definitions": "Q is the mass-weighted distance along the straight line from the higher charge's minimum (x = 0) to the lower's (x = 1). A charge's relaxation energy is its energy at the other's structure above its own minimum. Its phonon energy is from the cell's curvature along Q about that minimum, and its Huang–Rhys factor counts the phonons in its relaxation. A barrier on the curves is the least classical energy at which the two states meet, with the carrier at its band's edge. Tunnelling or a crossing off the line can make a real activation energy far lower, and a repulsive centre's field adds to it. Marcus's is (released − λ)²/4λ, for the mean relaxation energy λ, where the two are within twofold. A capture is inverted if it releases more than the final charge's relaxation energy. Light's energies are vertical ones, between the level and that band's edge. They're given where they lie in the gap and both charges keep the carrier on the defect, and don't show that it glows. A width is at half height, for a Gaussian. It takes one vibration along the line for all those in the cell, and so is narrower than they would give wherever soft and stiff ones both take part. A cross-section is for direct capture by many phonons alone, into one final structure, and is the coefficient over √(3kT/m), with the density-of-states mass. It leaves out capture through excited or hydrogen-like states, other vibrations, Auger capture and light, so a real one can be far larger. The carrier is taken to be in its band, though many oxides trap holes by themselves. A host's atom between the sites, with an empty site beside it, has sometimes just swung aside by about 1 Å, with its bonds whole. A small v is a vacancy.", "notes_with_values_in_HSE06_unless_they_name_another_method": ["Some of these results are doubtful; see the notes after them."], "band_gap_eV": {"HSE06": 5.29, "DD-r²SCAN": 5.59, "HISS": 6.02, "r²SCAN": 4.36}, "level_above_valence_band_eV": {"HSE06": 3.45, "DD-r²SCAN": 3.66, "HISS": 3.86, "r²SCAN": 3.02}, "distance_between_the_minima_u½Å": {"HSE06": 1.35, "DD-r²SCAN": 1.37, "HISS": 1.42, "r²SCAN": 1.31}, "longest_move_of_an_atom_Å": {"HSE06": 0.09, "DD-r²SCAN": 0.09, "HISS": 0.09, "r²SCAN": 0.08}, "states": [{"charge": 0, "net_spin_μB": 3, "structure_in_HSE06": "One Au lies on a 4-fold site of C, with 4 C at 1.90 Å.", "relaxation_energy_eV": {"HSE06": 0.2, "DD-r²SCAN": 0.2, "HISS": 0.22, "r²SCAN": 0.18}, "phonon_energy_meV": {"HSE06": 30, "DD-r²SCAN": 30, "HISS": 30, "r²SCAN": 30}, "Huang_Rhys_factor": {"HSE06": 6.6, "DD-r²SCAN": 6.8, "HISS": 7.4, "r²SCAN": 6.2}}, {"charge": -1, "net_spin_μB": 2, "structure_in_HSE06": "One Au lies on a 4-fold site of C, with 8 C at 1.89 to 2.52 Å.", "relaxation_energy_eV": {"HSE06": 0.16, "DD-r²SCAN": 0.16, "HISS": 0.17, "r²SCAN": 0.14}, "phonon_energy_meV": {"HSE06": 28, "DD-r²SCAN": 28, "HISS": 28, "r²SCAN": 28}, "Huang_Rhys_factor": {"HSE06": 5.9, "DD-r²SCAN": 5.5, "HISS": 5.9, "r²SCAN": 5.1}}], "electron_capture": {"reaction": "Au_C(0) + e⁻ → Au_C(-1)", "centre": "neutral", "energy_released_eV": {"HSE06": 1.85, "DD-r²SCAN": 1.92, "HISS": 2.16, "r²SCAN": 1.34}, "barrier_rests_on_an_extended_curve_in": "HSE06, DD-r²SCAN, HISS and r²SCAN", "barrier_on_the_curves_eV": {"HSE06": "over 2.5", "DD-r²SCAN": "over 2.5", "HISS": "over 2.5", "r²SCAN": "over 2.5"}, "Marcus's_barrier_eV": {"HSE06": "over 2.5", "DD-r²SCAN": "over 2.5", "HISS": "over 2.5", "r²SCAN": 2.11}, "emitted_light_eV": {"HSE06": 1.68, "DD-r²SCAN": 1.76, "HISS": 1.99, "r²SCAN": 1.2}, "its_width_at_0_K_eV": {"HSE06": 0.15}, "absorbed_light_that_frees_the_carrier_eV": {"HSE06": 2.04, "DD-r²SCAN": 2.12, "HISS": 2.38, "r²SCAN": 1.52}, "doubts_on_the_cross_section": "In HSE06 the capture releases over three times its relaxation energy, where one vibration gives far too little, and other routes usually take over.", "direct_multiphonon_cross_section_at_300_K_cm²": {"HSE06": "under 1e-24", "DD-r²SCAN": "under 1e-24", "HISS": "under 1e-24", "r²SCAN": "under 1e-24"}, "in_HSE06": {"coupling_eV_per_u½Å": 0.0075, "coupling_taken_at": "Au_C(-1)", "Sommerfeld_factor_at_300_K": 1.0}}, "hole_capture": {"reaction": "Au_C(-1) + h⁺ → Au_C(0)", "centre": "attractive", "energy_released_eV": {"HSE06": 3.45, "DD-r²SCAN": 3.66, "HISS": 3.86, "r²SCAN": 3.02}, "barrier_rests_on_an_extended_curve_in": "HSE06, DD-r²SCAN, HISS and r²SCAN", "barrier_on_the_curves_eV": {"HSE06": "over 2.5", "DD-r²SCAN": "over 2.5", "HISS": "over 2.5", "r²SCAN": "over 2.5"}, "Marcus's_barrier_eV": {"HSE06": "over 2.5", "DD-r²SCAN": "over 2.5", "HISS": "over 2.5", "r²SCAN": "over 2.5"}, "emitted_light_eV": {"HSE06": 3.25, "DD-r²SCAN": 3.46, "HISS": 3.64, "r²SCAN": 2.83}, "its_width_at_0_K_eV": {"HSE06": 0.19, "DD-r²SCAN": 0.19, "HISS": 0.2, "r²SCAN": 0.18}, "absorbed_light_that_frees_the_carrier_eV": {"HSE06": 3.61, "DD-r²SCAN": 3.82, "HISS": 4.03, "r²SCAN": 3.16}, "doubts_on_the_cross_section": "In HSE06 the capture releases over three times its relaxation energy, where one vibration gives far too little, and other routes usually take over. The coupling is that of one of several orbitals of nearly the same energy, so the carrier's own may differ. An attractive centre often captures much faster through its hydrogen-like states.", "direct_multiphonon_cross_section_at_300_K_cm²": {"HSE06": "under 1e-24", "DD-r²SCAN": "under 1e-24", "HISS": "under 1e-24", "r²SCAN": "under 1e-24"}, "in_HSE06": {"coupling_eV_per_u½Å": 0.008, "coupling_taken_at": "Au_C(0)", "Sommerfeld_factor_at_300_K": 16.0}}, "agreement_between_methods": {"the_level_lies": {"in the gap's upper half": "HSE06, DD-r²SCAN, HISS and r²SCAN"}, "the_lower_barrier_on_the_curves_is": {"neither, within 0.05 eV or both too high": "HSE06, DD-r²SCAN, HISS and r²SCAN"}, "the_electron's_capture_is": {"inverted": "HSE06, DD-r²SCAN, HISS and r²SCAN"}, "the_hole's_capture_is": {"inverted": "HSE06, DD-r²SCAN, HISS and r²SCAN"}, "range_of_λ_among_the_hybrids_as_percent_of_its_mean": 7}, "atoms_in_HSE06": {"orbital_that_takes_the_carrier": "By Löwdin's projections at x = 0.5 and one k-point, which can make like atoms differ, it has 28% on C3 (mostly p), 26% on C4 (mostly p) and 19% on Au1 (mostly d), and 3% on the half of the atoms that is furthest from the defect.", "bonds_and_near_distances_that_change_most_Å_from_0_to_-1": ["C8–Au1 2.589 → 2.523", "C6–Au1 2.589 → 2.523", "C7–Au1 2.589 → 2.524", "C5–Au1 2.589 → 2.524", "C9–C3 1.494 → 1.460", "C10–C4 1.494 → 1.460"], "columns": "atom | place at x = 0, in Å from the defect's middle | move to x = 1, in Å | moments at x = 0 and 1, in μB", "nearest_atoms": ["Au1 | 0.00 0.00 0.00 | 0.00 0.09 0.00 | 0.76 0.54", "C1 | 1.10 -1.10 -1.10 | -0.03 0.01 0.03 | 0.28 0.25", "C2 | -1.10 -1.10 1.10 | 0.03 0.01 -0.03 | 0.28 0.25", "C3 | -1.10 1.10 -1.10 | -0.04 -0.03 -0.04 | 0.28 0.10", "C4 | 1.10 1.10 1.10 | 0.04 -0.03 0.04 | 0.28 0.10", "C5 | -1.83 1.83 -0.02 | -0.01 -0.02 -0.02 | 0.03 0.02", "C6 | 1.83 1.83 0.02 | 0.01 -0.02 0.02 | 0.03 0.02", "C7 | -0.02 1.83 -1.83 | -0.02 -0.02 -0.01 | 0.03 0.02", "C8 | 0.02 1.83 1.83 | 0.02 -0.02 0.01 | 0.03 0.02", "C9 | -1.83 0.02 -1.83 | -0.03 0.00 -0.03 | 0.03 0.01", "C10 | 1.83 0.02 1.83 | 0.03 0.00 0.03 | 0.03 0.01"]}, "curves_in_HSE06": {"columns": "x | Q in u½Å | the cell's energy in eV above its own minimum, of Au_C(0) | of Au_C(-1). Brackets mark a point that the curve leaves out, as one charge's electrons are changing their state there or before it, and a dash one that wasn't obtained.", "points": ["-3.67 | -4.96 | 2.600 | –", "-2.70 | -3.65 | 1.402 | –", "-1.77 | -2.39 | 0.600 | –", "-0.85 | -1.15 | 0.138 | (0.177)", "0.00 | 0.00 | 0.000 | 0.165", "0.25 | 0.34 | 0.012 | 0.094", "0.50 | 0.68 | 0.049 | 0.042", "0.75 | 1.01 | 0.110 | 0.011", "1.00 | 1.35 | 0.196 | 0.000", "1.91 | 2.58 | 0.725 | 0.151", "2.79 | 3.77 | 1.573 | 0.624", "3.62 | 4.90 | 2.682 | 1.423", "4.46 | 6.03 | (4.086) | 2.622"]}, "host_crystal": {"primitive_cell_Å": ["0.0000 1.7799 -1.7799", "-1.7799 -1.7799 0.0000", "0.0000 1.7799 1.7799"], "supercell_matrix": [[-3, 0, 3], [-3, 0, -3], [-3, -6, -3]], "nearest_image_Å": 10.7, "means_over_directions_in_r²SCAN": {"optical_permittivity": 5.78, "static_permittivity": 5.78}, "masses_of_one_band_and_valley_in_HSE06": {"electron": {"density_of_states": 0.48, "harmonic_mean": 0.37}, "hole": {"density_of_states": 0.61, "harmonic_mean": 0.33}}}, "notes_on_the_results": {"notes_with_values_in_HSE06_unless_they_name_another_method": ["In DD-r²SCAN and HISS the carrier changes its orbital on the defect between the minima. The curves keep to one orbital, so barriers beyond that change are less sure.", "In r²SCAN the curves leave out one or more points at or between the minima, from where the energy or slope breaks from their trend, so barriers beyond that are less sure."]}, "run_times": ["HSE06 relaxation and search for lower electronic states in our DFT code, 3 runs (216 atoms): 23 to 49 s each on one H100.", "HSE06 in our DFT code: both charges' relaxations, the points of both curves, and the searches for lower electronic states (216 atoms): 239 s on one H100.", "HSE06 relaxation of the perfect supercell, and band edges in the primitive cell, in our DFT code (216 atoms): 9 s on one H200.", "HSE06 electron–phonon couplings with the band edges in our DFT code (216 atoms): 136 s on one H100.", "DD-r²SCAN in our DFT code: both charges' relaxations, the points of both curves, and the searches for lower electronic states (216 atoms): 288 s on one H100.", "DD-r²SCAN relaxation of the perfect supercell, and band edges in the primitive cell, in our DFT code (216 atoms): 13 s on one H100.", "HISS in our DFT code: both charges' relaxations, the points of both curves, and the searches for lower electronic states (216 atoms): 301 s on one H100.", "HISS relaxation of the perfect supercell, and band edges in the primitive cell, in our DFT code (216 atoms): 27 s on one H200.", "r²SCAN in our DFT code: both charges' relaxations, the points of both curves, and the searches for lower electronic states (216 atoms): 1,869 s on 32 vCPUs (AMD EPYC 9755).", "r²SCAN relaxation of the perfect supercell, and band edges in the primitive cell, in our DFT code (216 atoms): 27 s on 32 vCPUs (AMD EPYC 9755)."]}